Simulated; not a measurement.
{"formula": "CoPSe", "space_group": "P2_1/c", "property": "effective masses", "method": {"name": "r²SCAN without spin–orbit coupling or phonons, as the bare bands' conductivity masses, averaged over each edge's carriers at 300 K", "program": "The DFT code and BoltzTraP2 26.3.1", "known_error": "We have no test on the edges of a gap that may lie between d levels, whose masses depend strongly on the functional."}, "notes": ["A carrier's mass is the harmonic mean over directions.", "The distance to the next band is the least at one k-point, among the states within 0.1 eV of the edge.", "Coordinates of k are in the reciprocal axes of the conventional cell."], "caution": "Some of these results are doubtful; see the notes after them.", "structure": {"cell": {"a": 5.786, "b": 5.572, "c": 5.731, "beta": 104.89}, "sites": [["Co", "4e", 0.2349, 0.0142, 0.2462], ["P", "4e", 0.1357, 0.1251, 0.8602], ["Se", "4e", 0.3453, 0.6244, 0.1564]], "relaxed_in": "r²SCAN", "starting_structure": "a calculated one from the Alexandria database"}, "values": {"electron_mass_mₑ": 1.0, "electron_masses_by_direction_mₑ": {"at 3° from a": 0.81, "along b": 0.89, "at 3° from the normal to the ab plane": 1.6}, "electron_density_of_states_mass_mₑ": 2.2, "effective_density_of_conduction_states_at_300_K_per_cm3": 8e+19, "conduction_bottom_at": "near k = (0.52, 0.46, −0.45)", "distance_to_the_next_conduction_band_eV": 0.0, "hole_mass_mₑ": 0.39, "hole_masses_by_direction_mₑ": {"at 13° from a": 0.28, "at 13° from the normal to the ab plane": 0.33, "along b": 0.9}, "hole_density_of_states_mass_mₑ": 0.67, "effective_density_of_valence_states_at_300_K_per_cm3": 1.4e+19, "valence_top_at": "near k = (0.37, 0, −0.37)", "distance_to_the_next_valence_band_eV": 0.83}, "ground_state": {"method": "r²SCAN", "program": "dft", "energy_above_hull_meV_per_atom": 0, "magnetic_order": "none"}, "notes_on_the_results": {"notes": ["The gap of these bands, 0.30 eV, is well under HSE06's with spin–orbit coupling, 0.94, but HSE06 can overstate the gaps of such compounds, so either may be the nearer.", "The remaining notes are on the crystal's structure and ground state.", "In r²SCAN, a gap as narrow as this crystal's is often half the real one, or less."]}, "run_times": {"this_property": ["r²SCAN single point with band energies, 5 runs (12 atoms, 126 k-points): from 13 s (bands at 90 k-points) to 29 s (bands at 277 k-points) on 16 vCPUs (Intel Xeon), summing to 1.8 min.", "r²SCAN single point with band energies (12 atoms, 126 k-points, bands at 2 k-points): 25 s on 4 vCPUs (Intel Xeon).", "BoltzTraP2, band interpolation and Boltzmann transport (12 atoms, 4 bands, 573 irreducible k-points): 6 s on 4 vCPUs (AMD EPYC).", "Together these used 30 vCPU-minutes."]}}